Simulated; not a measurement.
{"material": "amorphous N₅₄Si₄₆ at 2.994 g/cm³", "nominal_atomic_percent": {"N": 54.0, "Si": 46.0}, "how_its_cells_were_made": "Learned potentials (NEPs) cooled 6 melts of about 100 atoms (starting temperature 4400 to 5200 K) at 35 to 490 K/ps, at the stated density. Of several coolings of each, the amorphous one of lowest energy was annealed by the learned potential PET-MAD. The amorphous ones were 5 from NEP89 and 1 from the NEP fitted to PBEsol. VASP, in r²SCAN+rVV10 without spin, then relaxed each glass's atoms at 0 K. Springs hindered gas molecules from forming while it was hot. The density is an input. So fast a quench leaves far more dangling bonds than a real film has, and the composition may really crystallise or unmix.", "cell": "Number 3 of 6. One cell's values scatter about the glass's.", "atoms_in_the_cell": {"N": 54, "Si": 46}, "structure": {"method": "A learned potential's quench, last relaxed in r²SCAN+rVV10 by our DFT code.", "cubic_cell_side_angstrom": 10.434, "positions_angstrom": {"N": [[2.44, 2.17, 0.66], [0.76, 8.47, 2.9], [4.12, 3.67, 6.83], [1.6, 10.15, 9.55], [2.63, 7.59, 9.26], [4.4, 6.22, 7.59], [1.74, 4.76, 8.19], [6.58, 4.52, 6.67], [10.05, 2.38, 1.07], [4.84, 8.53, 5.14], [1.13, 4.78, 1.06], [7.47, 7.51, 0.95], [7.57, 0.93, 10.33], [4.38, 1.43, 2.77], [0.26, 0.28, 5.69], [6.89, 10.07, 6.47], [6.14, 5.18, 1.96], [4.61, 1.13, 5.86], [8.91, 1.62, 3.61], [8.23, 2.27, 6.29], [0.82, 0.71, 2.93], [8.92, 0.71, 8.0], [5.08, 3.39, 4.28], [2.19, 4.8, 5.55], [7.09, 7.45, 3.46], [7.48, 2.92, 1.93], [6.95, 6.1, 8.97], [8.8, 9.53, 2.34], [2.37, 2.0, 4.74], [9.73, 5.59, 9.62], [5.23, 2.8, 0.38], [9.34, 8.46, 6.66], [6.78, 7.27, 6.45], [3.63, 4.24, 2.2], [3.18, 8.66, 1.44], [5.86, 9.64, 1.87], [1.82, 7.5, 5.87], [0.58, 7.59, 0.4], [5.17, 5.78, 4.62], [5.89, 1.66, 8.19], [0.38, 3.54, 3.75], [3.44, 9.05, 7.42], [2.94, 1.92, 8.39], [4.41, 0.33, 10.23], [2.64, 9.57, 4.37], [5.18, 8.1, 9.83], [10.41, 6.16, 4.41], [7.67, 8.8, 8.85], [8.19, 4.22, 4.41], [0.62, 2.7, 6.78], [9.13, 5.67, 2.1], [2.56, 6.61, 3.29], [7.73, 3.72, 10.07], [9.08, 4.76, 7.44]], "Si": [[6.0, 7.28, 4.86], [2.83, 0.97, 9.85], [8.2, 0.07, 3.71], [9.82, 1.48, 6.69], [1.02, 3.14, 0.32], [7.28, 8.73, 2.18], [5.91, 0.48, 3.17], [7.33, 1.15, 7.27], [2.48, 8.39, 3.01], [5.54, 10.18, 5.33], [1.38, 3.3, 5.22], [3.21, 8.64, 5.75], [1.49, 3.0, 8.3], [10.29, 5.99, 0.73], [4.07, 1.96, 4.39], [0.45, 7.72, 7.1], [6.18, 6.0, 7.45], [4.36, 2.04, 7.35], [1.55, 0.49, 4.48], [1.96, 8.93, 8.37], [6.85, 7.61, 9.81], [7.66, 8.61, 7.12], [5.24, 4.33, 5.65], [5.83, 1.4, 9.91], [10.02, 7.74, 3.84], [6.5, 3.84, 0.9], [4.11, 7.72, 8.48], [2.55, 5.52, 1.8], [0.06, 9.83, 2.12], [4.97, 4.77, 3.2], [9.61, 4.84, 3.64], [1.69, 6.2, 4.74], [4.64, 9.28, 0.68], [8.27, 4.95, 9.02], [8.59, 10.19, 9.41], [10.31, 2.13, 2.83], [2.34, 7.4, 0.46], [0.23, 9.37, 10.41], [0.12, 5.56, 8.07], [8.38, 2.36, 0.59], [9.52, 9.46, 5.27], [8.14, 4.0, 6.17], [7.49, 2.59, 3.61], [3.89, 2.59, 1.53], [3.09, 5.01, 7.13], [7.47, 6.28, 2.17]]}}, "density": {"method": "It's an input.", "g_per_cm3": 2.99}, "pressure": {"method": "The static pressure at that density, in r²SCAN+rVV10 by our DFT code.", "known_error": "It was within 1.5 GPa of VASP's in 19 films. It depends on the quench, and isn't a prediction of a deposited film's stress.", "gpa": -3.5}, "thermal_conductivity": {"method": "Calculated by the harmonic theory of Allen and Feldman, in r²SCAN+rVV10 without spin, by our plane-wave PAW DFT code. That relaxed the cell's atoms again at its volume, to 0.003 eV/Å, and found its force constants by perturbation theory, at 500 eV and the k-point (¼, ¼, ¼). They were interpolated to 4×4×4 wavevectors, with the long-ranged forces of the Born charges. A mode's diffusivity sums its couplings to the others by the heat flux, and we gave that sum's delta function a Gaussian's standard deviation of 1.8 meV, which is four spacings of the lower half of the modes. The modes have Bose–Einstein statistics, and the structure is frozen at every temperature. Anharmonicity, the long free paths of sound waves, any electrons' heat and a film's interfaces are left out.", "known_error": "It failed its check, and can read far too low. For 17 films of silicon nitride, silicon and carbon at room temperature, it gave a median 0.7 of the measured value, and 0.4 to 1.0 for eight in ten. It told them apart no better than one constant does. Hydrogenated silicon came out at a third of the measured value, and a bulk diamond-like carbon at under a tenth. Three carbon films read 0.8 to 1.5 at room temperature, and 0.4 to 0.9 at 100 K.", "cautions": ["Some of these results are doubtful; see the notes after them."], "at_300_k_w_per_m_k": 1.46, "along_x_y_and_z_at_300_k_w_per_m_k": [1.49, 1.49, 1.39], "by_temperature_w_per_m_k": {"100 K": 0.527, "150 K": 0.864, "200 K": 1.12, "250 K": 1.32, "300 K": 1.46, "400 K": 1.65, "500 K": 1.76, "600 K": 1.82}, "notes_on_the_results": {"cautions": ["In this cell, halving or doubling the Gaussian changes the value at 300 K by 10%.", "In this cell, halving or doubling the Gaussian changes the value at 100 K by 24%."]}}, "dielectric_response": {"method": "Perturbation theory in r²SCAN+rVV10 by our DFT code, on a shifted 2×2×2 mesh, with the ions' part from the harmonic modes at Γ. One soft mode can dominate that part in a cell.", "known_error": "These weren't checked against measurements, and defect levels in a quenched cell's gap can inflate them. In 16 cells the electronic constant was a median 7% above that of a method in VASP, and the static one 11%.", "electronic_dielectric_constant": 4.94, "static_dielectric_constant": 9.38, "mean_born_charges_e": {"N": -2.61, "Si": 3.06}}, "run_times": ["r²SCAN+rVV10 relaxation, perturbation theory with a field and Allen–Feldman sums in our DFT code (100 atoms): 623 s on 16 vCPUs (AMD EPYC)."]}